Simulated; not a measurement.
{"formula": "Sr2MnPd4Ge3", "space_group": "P-4m2", "property": "altermagnetism and spin splitting", "method": {"name": "r²SCAN", "program": "dft", "known_error": "Its classing of a given order agreed with a second analysis for all 137 antiferromagnets in our tests, so it is as sure as the calculated order and structure."}, "notes": ["In the calculated order, spins are opposed in all of the Mn–Mn pairs at 4.37 Å and in none at 6.18 Å. The real crystal's pattern can be another.", "The remaining notes are on the crystal's structure and ground state.", "r²SCAN can give a metal moments that are too large, or that the real one lacks, and can choose the wrong order."], "structure": {"cell": {"a": 4.367, "c": 10.395}, "sites": [["Sr", "2g", 0, 0.5, 0.253], ["Mn", "1a", 0, 0, 0], ["Pd", "1c", 0.5, 0.5, 0.5], ["Pd", "1d", 0, 0, 0.5], ["Pd", "2g", 0, 0.5, 0.8663], ["Ge", "1b", 0.5, 0.5, 0], ["Ge", "2g", 0, 0.5, 0.624]], "relaxed_in": "r²SCAN", "starting_structure": "a calculated one from the Alexandria database"}, "values": {"is_altermagnet": false, "largest_spin_moment_within_a_sphere_μB": 4.1}, "ground_state": {"method": "r²SCAN", "program": "dft", "energy_above_hull_meV_per_atom": 42, "magnetic_order": "antiferromagnetic"}, "notes_on_the_results": {"notes": ["It isn't an altermagnet, since a translation takes one spin's atoms to the other's, which makes the two spins' bands the same at every k-point. None of the orders that were searched is one."]}}